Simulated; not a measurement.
{"formula": "K2CeAs2O6", "space_group": "P-3m1", "property": "effective masses", "method": {"name": "r²SCAN without spin–orbit coupling or phonons, as the bare bands' conductivity masses, averaged over each edge's carriers at 300 K", "program": "The DFT code and BoltzTraP2 26.3.1"}, "notes": ["A carrier's mass is the harmonic mean over directions.", "The distance to the next band is the least at one k-point, among the states within 0.1 eV of the edge.", "Values are capped at 50 mₑ. A heavier mass is only rough, and the interpolation's noise can make it far too light.", "The remaining notes are on the crystal's structure and ground state.", "The gap in r²SCAN is typically 20 to 30% too narrow, by our tests."], "caution": "Some of these results are doubtful; see the notes after them.", "structure": {"cell": {"a": 5.938, "c": 6.94}, "sites": [["K", "2d", "1/3", "2/3", 0.184], ["Ce", "1a", 0, 0, 0], ["As", "2d", "1/3", "2/3", 0.7027], ["O", "6i", 0.1826, 0.8174, 0.8238]], "relaxed_in": "r²SCAN", "starting_structure": "a calculated one from the Alexandria database"}, "values": {"electron_mass_mₑ": "over 50", "electron_masses_by_direction_mₑ": {"in the ab plane": "over 50", "along c": "over 50"}, "electron_density_of_states_mass_mₑ": 48, "effective_density_of_conduction_states_at_300_K_per_cm3": 8.3e+21, "conduction_bottom_at": "A", "distance_to_the_next_conduction_band_eV": 0.18, "hole_mass_mₑ": 3.0, "hole_masses_by_direction_mₑ": {"in the ab plane": 3.8, "along c": 2.2}, "hole_density_of_states_mass_mₑ": 7.6, "effective_density_of_valence_states_at_300_K_per_cm3": 5.2e+20, "valence_top_at": "L", "distance_to_the_next_valence_band_eV": 0.08}, "ground_state": {"method": "r²SCAN", "program": "dft", "energy_above_hull_meV_per_atom": 34, "magnetic_order": "none"}, "notes_on_the_results": {"notes": ["The conduction band comes within 0.02 eV of its bottom at L too.", "Electrons, whose edge lies at A: 11000 mₑ in the ab plane and 7100 along c, with a harmonic mean of 9100. Their band comes within 0.02 eV of that edge at L, where the gap counts as direct. Their density-of-states mass, with all bands and valleys, is 47.8 mₑ. At the edge's own wavevector, the next band lies 0.21 eV higher. Among the states within 0.1 eV of the edge, that vertical distance falls to about 0.18 eV.", "The gap of these bands, 1.73 eV, is well under HSE06's with spin–orbit coupling, 2.95, so their edges may be other states than the real ones, or have other shapes.", "The conduction band may be cerium's 4f, which r²SCAN misplaces.", "The remaining notes are on the crystal's structure and ground state.", "The crystal's relaxation began in space group C2/m with 11 atoms in the primitive cell, and ended within 0.03 Å of the higher symmetry of space group P-3m1."], "on_the_method": {"known_error": "We have no test on bands as narrow as its electrons' and holes', whose masses depend strongly on the functional, and whose real carriers often hop as small polarons."}}, "run_times": {"this_property": ["r²SCAN single point with band energies (11 atoms, 48 k-points, bands at 69 k-points): 26 s on 4 vCPUs (Intel Xeon).", "r²SCAN single point with band energies, 4 runs (11 atoms, 48 k-points): from 8 s (bands at 269 k-points) to 24 s (bands at 320 k-points) on 16 vCPUs, summing to 53 s.", "BoltzTraP2, band interpolation and Boltzmann transport (11 atoms, 9 bands, 593 irreducible k-points): 9 s on 4 vCPUs (AMD EPYC).", "Together these used 16 vCPU-minutes."]}}